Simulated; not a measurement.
{"formula": "Pt2Al", "space_group": "Pnma", "property": "electric field gradients and quadrupole couplings", "method": {"name": "r²SCAN", "program": "dft", "known_error": "In our tests on 74 crystals, 83 quadrupole couplings of various elements lay typically 10% from the measured ones, and within 25% four times in five, though small ones can be far off."}, "notes": ["The gradients are for atoms at rest. Vzz is the tensor's principal value of largest size. A coupling is the size of eQVzz/h, for the isotope's tabulated quadrupole moment Q (Stone, IAEA, INDC(NDS)-0833, 2021). A site's number counts its element's sites in the structure's order.", "Spin–orbit coupling is left out, which can move the gradients at and beside Pt. In our tests it moved some heavy elements' by next to nothing, and Bi's in Bi₂Se₃ by over half."], "caution": "Some of these results are doubtful; see the notes after them.", "values": {"sites": {"Pt1": {"Vzz_1e21_V_per_m2": null}, "Pt2": {"Vzz_1e21_V_per_m2": null}, "Al": {"Vzz_1e21_V_per_m2": 1.72, "asymmetry": 0.12, "Vzz_axis": "at 73° to its shortest bond (to Pt)", "isotope": "27Al", "quadrupole_coupling_size_MHz": 6.11, "highest_NQR_line_MHz": 1.83}}}, "structure": {"cell": {"a": 5.419, "b": 4.07, "c": 7.94}, "sites": [["Pt", "4c", 0.0455, 0.25, 0.2092], ["Pt", "4c", 0.1594, 0.25, 0.5684], ["Al", "4c", 0.1893, 0.25, 0.8962]], "relaxed_in": "r²SCAN", "starting_structure": "a calculated one from the Materials Project"}, "ground_state": {"method": "r²SCAN", "program": "dft", "energy_above_hull_meV_per_atom": 0, "magnetic_order": "none"}, "notes_on_the_results": {"notes": ["In 10²¹ V/m², Vzz comes out as −11.8 (asymmetry 0.14) at Pt1 and +8.06 (asymmetry 0.43) at Pt2. That isn't given as a value, since it's what is left of large parts that cancel, on which our codes have disagreed.", "By Löwdin's projections, Al's p orbital along the axis of Vzz holds 0.70 electrons, and the two across it 0.80 each on average. These counts move charge from anions to cations, so they compare only between sites with like neighbours, and to about 0.03 electron. So small an imbalance says little about the gradient."]}, "run_times": {"this_property": ["r²SCAN single point with electric field gradients (12 atoms, 1,056 k-points): 17 s on 16 vCPUs (AMD EPYC).", "r²SCAN single point with electric field gradients (12 atoms, 500 k-points): 13 s on 4 vCPUs (AMD EPYC).", "r²SCAN single point (12 atoms, 500 k-points): 23 s on 4 vCPUs (AMD EPYC).", "Together these used 6.9 vCPU-minutes."]}}